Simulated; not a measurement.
{"formula": "Eu2SiO4", "space_group": "Pnma", "property": "electric field gradients and quadrupole couplings", "method": {"name": "r²SCAN", "program": "dft", "known_error": "In our tests on 74 crystals, none a known magnet or with a U, 83 quadrupole couplings lay typically 10% from the measured ones, but small ones can be far off, and in four salts with nearly degenerate d orbitals Fe's Mössbauer splittings were mostly 1.6 to 3 times too large."}, "notes": ["The gradients are for atoms at rest. Vzz is the tensor's principal value of largest size. A coupling is the size of eQVzz/h, for the isotope's tabulated quadrupole moment Q (Stone, IAEA, INDC(NDS)-0833, 2021). A site's number counts its element's sites in the structure's order.", "Spin–orbit coupling is left out, which can move the gradients at and beside Eu. In our tests it moved some heavy elements' by next to nothing, and Bi's in Bi₂Se₃ by over half.", "We haven't compared a gradient at Eu with measurement, so the known error doesn't cover it.", "The gradients are those of the magnetic state, whose order, uneven filling of the orbitals or slight distortion can give a site a gradient or an asymmetry that the structure's symmetry forbids. Where it makes a site's atoms differ, the largest is given. An NQR line leaves out the hyperfine field of that order, which would split it.", "The remaining notes are on the crystal's structure and ground state.", "r²SCAN can make the volume of a compound of divalent Eu 5% too small.", "r²SCAN puts europium's filled 4f states too high, so the real gap may be much wider than r²SCAN's.", "r²SCAN can choose the wrong magnetic order, or give one to a crystal that really has none."], "caution": "Some of these results are doubtful; see the notes after them.", "values": {"sites": {"Eu1": {"Vzz_1e21_V_per_m2": 14.4, "asymmetry": 0.83, "isotope": "151Eu", "quadrupole_coupling_size_MHz": 314, "highest_NQR_line_MHz": 85.4}, "Eu2": {"Vzz_1e21_V_per_m2": -11.1, "asymmetry": 0.64, "isotope": "151Eu", "quadrupole_coupling_size_MHz": 243, "highest_NQR_line_MHz": 68.2}, "Si": {"Vzz_1e21_V_per_m2": 1.24, "asymmetry": 0.84}, "O1": {"Vzz_1e21_V_per_m2": 3.43, "asymmetry": 0.14, "Vzz_axis": "towards a neighbouring Si", "isotope": "17O", "quadrupole_coupling_size_MHz": 2.13, "highest_NQR_line_MHz": 0.635}, "O2": {"Vzz_1e21_V_per_m2": 3.1, "asymmetry": 0.34, "Vzz_axis": "towards a neighbouring Si", "isotope": "17O", "quadrupole_coupling_size_MHz": 1.92, "highest_NQR_line_MHz": 0.564}, "O3": {"Vzz_1e21_V_per_m2": 2.71, "asymmetry": 0.29, "Vzz_axis": "towards a neighbouring Si", "isotope": "17O", "quadrupole_coupling_size_MHz": 1.68, "highest_NQR_line_MHz": 0.496}}}, "structure": {"cell": {"a": 7.063, "b": 5.543, "c": 9.822}, "sites": [["Eu", "4c", 0.0073, 0.25, 0.1965], ["Eu", "4c", 0.3462, 0.25, 0.927], ["Si", "4c", 0.278, 0.25, 0.5779], ["O", "4c", 0.0072, 0.25, 0.9226], ["O", "4c", 0.1901, 0.25, 0.4225], ["O", "8d", 0.1931, 0.0092, 0.6506]], "relaxed_in": "r²SCAN", "starting_structure": "a calculated one from the Materials Project"}, "ground_state": {"method": "r²SCAN", "program": "dft", "energy_above_hull_meV_per_atom": 10, "magnetic_order": "ferromagnetic"}, "notes_on_the_results": {"notes": ["By Löwdin's projections, O1's p orbital along the axis of Vzz holds 1.62 electrons, and the two across it 1.73 each on average; O2's p orbital along the axis of Vzz holds 1.63 electrons, and the two across it 1.71 each on average; O3's p orbital along the axis of Vzz holds 1.63 electrons, and the two across it 1.71 each on average. These counts move charge from anions to cations, so they compare only between sites with like neighbours, and to about 0.03 electron. In our tests an imbalance of under 0.2 electron followed the gradient poorly.", "Where the asymmetry is near 1, Vzz's sign and axis say little.", "The remaining notes are on the crystal's structure and ground state.", "The crystal lies 10 meV per atom above another structure of this formula, one from the Materials Project in space group P2_1/c."]}, "run_times": {"this_property": ["r²SCAN single point with electric field gradients (28 atoms, 108 k-points, spin-polarised): 50 s on 16 vCPUs (AMD EPYC).", "r²SCAN single point (28 atoms, 108 k-points, spin-polarised): 75 s on 16 vCPUs (AMD EPYC).", "Together these used 33 vCPU-minutes."]}}